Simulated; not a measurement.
{"formula": "AgMgF3", "space_group": "Pm-3m", "property": "orbital make-up of the electronic states", "method": {"name": "r²SCAN, with Löwdin's projections of the states", "program": "our DFT code", "known_error": "In our tests on 61 crystals, our DFT code and VASP agreed within 0.05 eV on a centre and 1 point on a share nine times in ten, but another choice of orbitals often changes a share by 10 to 60% of itself, and typically moves a centre by 0.1 eV, or by 0.3 for an early metal's d and 0.7 for a metal's p."}, "notes": ["Our DFT code projects the states on free atoms' orbitals, made orthogonal by Löwdin's method, and our own script averages over energy, so counts and shares are approximate.", "A shell's centre is the mean energy of the middle 80% of its filled states, over all its element's atoms, and its marks are the means around their 10% and 90% points. Its count includes its share of the bonds, so a formally empty shell has one too.", "What a shell has below the lowest energy that is counted, as in the 2s bands of N, O and F, is left out, so its count can be short.", "Energies are from the valence-band top, and states are counted down to −12 eV. A shell may have gaps between its marks, so its centre is a mean and needn't be a level. Weight in a distant band can pull a mark far out, and the centre too.", "The shares of the highest filled and the lowest empty state are means over any states that are degenerate with them. Those within 0.3 eV can differ, since a flatter band nearby can outweigh that state.", "The remaining notes are on the crystal's structure and ground state.", "r²SCAN puts Cu's and Ag's filled d levels too high, so such a compound's gap is typically 1 to 2 eV too narrow, and can close."], "caution": "Some of these results are doubtful; see the notes after them.", "values": {"filled_shells": {"Ag 4d": {"electrons_per_atom": 10.0, "centre_eV": -0.4, "lower_mark_eV": -1.7, "upper_mark_eV": -0.1}, "F 2p": {"electrons_per_atom": 5.8, "centre_eV": -3.09, "lower_mark_eV": -4.4, "upper_mark_eV": -1.6}}, "shares_within_0.3_eV_of_the_valence_band_top_percent": {"Ag 4d": 83, "F 2p": 16}, "shares_within_0.3_eV_of_the_conduction_band_bottom_percent": {"F 2p": 2, "the rest": 98}, "shares_of_the_highest_filled_state_percent": {"Ag 4d": 81, "F 2p": 19}, "shares_of_the_lowest_empty_state_percent": {"the rest": 100}}, "structure": {"cell": {"a": 3.911}, "sites": [["Ag", "1a", 0, 0, 0], ["Mg", "1b", 0.5, 0.5, 0.5], ["F", "3c", 0, 0.5, 0.5]], "relaxed_in": "r²SCAN", "starting_structure": "a calculated one from the Alexandria database"}, "ground_state": {"method": "r²SCAN", "program": "our DFT code", "energy_above_hull_meV_per_atom": 15, "magnetic_order": "none"}, "notes_on_the_results": {"notes": ["The rest of the states lies in shells that aren't named, such as most elements' outer s, or in no orbital, as between the atoms. At the conduction-band bottom it is so large that the named shells are a poor description. Most metals' empty p shells aren't projected on, so their neighbours' counts and shares take in part of that weight.", "The remaining notes are on the crystal's structure and ground state.", "The crystal lies 15 meV per atom above another structure of this formula, one from the Materials Project in space group R-3c."]}, "run_times": {"this_property": ["Our DFT code, r²SCAN single point with density of states (5 atoms, 7×7×7 k-mesh, 14×14×14 k-mesh for the density of states): 6 s on 4 vCPUs (AMD EPYC)."]}}